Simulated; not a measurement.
{"series": "AlN with 3 X on cation sites and 1 cation vacancy, in a cell of 48 formula units, stress-free", "what_changes": "the element X", "about": "These values are gathered from the members' own records, and the series may have further members that aren't given here. A pair of members is compared in the methods that have both. The methods disagree on it if two put it in opposite orders, each by more than any stated margin, and it's otherwise too close to tell if one is within that margin. Signs are counted likewise. A percentage is null where the mean size is within the margin. Agreement between methods doesn't show that they're right.", "quantities": [{"quantity": "the rock salt phase's energy over the wurtzite phase's, in meV per formula unit", "methods_and_checks": ["DFT, from structures that the learned potential PET-MAD proposed. Each semilocal functional has its own relaxations, and any other method is a single point on those of r²SCAN+rVV10. Rock salt's cations are always quasi-random. The nearest checks against measurements follow, for r²SCAN+rVV10. The dopant's share past which rock salt is lower than wurtzite, against where it first appears in films: 33% off on 4 values (mark 25%). This missed our marks. It's 49% against 35 to 40% in AlScN, 37% against 58% in ZnMgO, and 19% against 30% in AlCrN."], "members": [{"member": "Hf", "r²SCAN+rVV10": 239.8, "r²SCAN": 282.4, "PBEsol": 151.2, "LDA": 136.5, "HSE06": 233.6}, {"member": "Zr", "r²SCAN+rVV10": 249.1, "r²SCAN": 290.6, "PBEsol": 157.3, "LDA": 143.4, "HSE06": 239.8}, {"member": "Si", "r²SCAN+rVV10": 301.5, "r²SCAN": 342.8, "PBEsol": 205.9, "LDA": 190.7, "HSE06": 290.6}, {"member": "Ge", "r²SCAN+rVV10": 312.1, "r²SCAN": 354.3, "PBEsol": 221.7, "LDA": 208.0, "HSE06": 307.1}], "agreement": {"margin": 2.0, "all methods": {"on_each_member's_sign": {"agree": 4, "disagree": 0}, "on_each_pair's_order": {"agree": 6, "disagree": 0}}, "r²SCAN against r²SCAN+rVV10": {"on_each_member's_sign": {"agree": 4, "disagree": 0}, "on_each_pair's_order": {"agree": 6, "disagree": 0}, "mean_difference": 41.9, "mean_absolute_difference_as_percent_of_the_mean_size": 15.2, "mean_absolute_difference_in_changes_between_members_as_percent_of_their_mean_size": 1.7}, "PBEsol against r²SCAN+rVV10": {"on_each_member's_sign": {"agree": 4, "disagree": 0}, "on_each_pair's_order": {"agree": 6, "disagree": 0}, "mean_difference": -91.6, "mean_absolute_difference_as_percent_of_the_mean_size": 33.2, "mean_absolute_difference_in_changes_between_members_as_percent_of_their_mean_size": 8.3}, "LDA against r²SCAN+rVV10": {"on_each_member's_sign": {"agree": 4, "disagree": 0}, "on_each_pair's_order": {"agree": 6, "disagree": 0}, "mean_difference": -106.0, "mean_absolute_difference_as_percent_of_the_mean_size": 38.4, "mean_absolute_difference_in_changes_between_members_as_percent_of_their_mean_size": 8.9}, "HSE06 against r²SCAN+rVV10": {"on_each_member's_sign": {"agree": 4, "disagree": 0}, "on_each_pair's_order": {"agree": 6, "disagree": 0}, "mean_difference": -7.85, "mean_absolute_difference_as_percent_of_the_mean_size": 2.8, "mean_absolute_difference_in_changes_between_members_as_percent_of_their_mean_size": 7.7}}}, {"quantity": "the wurtzite phase's gap, in eV", "methods_and_checks": ["DFT, from structures that the learned potential PET-MAD proposed. Each semilocal functional has its own relaxations, and any other method is a single point on those of r²SCAN+rVV10. The gap counts a defect's level. The nearest checks against measurements follow. The HSE06 gap, against AlScN, AlBN, AlYN and ZnMgO films: 12% off on 13 values (mark 10%); the changes are 39% off; 7 of 8 go the right way. This missed our marks."], "members": [{"member": "Hf", "r²SCAN+rVV10": 3.18, "r²SCAN": 3.18, "PBEsol": 2.54, "LDA": 2.69, "HSE06": 3.91}, {"member": "Zr", "r²SCAN+rVV10": 2.86, "r²SCAN": 2.87, "PBEsol": 2.43, "LDA": 2.41, "HSE06": 3.71}, {"member": "Si", "r²SCAN+rVV10": 3.27, "r²SCAN": 3.27, "PBEsol": 2.6, "LDA": 2.86, "HSE06": 4.03}, {"member": "Ge", "r²SCAN+rVV10": 3.14, "r²SCAN": 3.15, "PBEsol": 2.51, "LDA": 2.74, "HSE06": 3.96}], "agreement": {"margin": 0.03, "all methods": {"on_each_member's_sign": {"agree": 4, "disagree": 0}, "on_each_pair's_order": {"agree": 5, "disagree": 1}}, "r²SCAN against r²SCAN+rVV10": {"on_each_member's_sign": {"agree": 4, "disagree": 0}, "on_each_pair's_order": {"agree": 5, "disagree": 0, "too_close_to_tell": 1}, "mean_difference": 0.005, "mean_absolute_difference_as_percent_of_the_mean_size": 0.2, "mean_absolute_difference_in_changes_between_members_as_percent_of_their_mean_size": 3.1}, "PBEsol against r²SCAN+rVV10": {"on_each_member's_sign": {"agree": 4, "disagree": 0}, "on_each_pair's_order": {"agree": 5, "disagree": 0, "too_close_to_tell": 1}, "mean_difference": -0.593, "mean_absolute_difference_as_percent_of_the_mean_size": 19.0, "mean_absolute_difference_in_changes_between_members_as_percent_of_their_mean_size": 57.5}, "LDA against r²SCAN+rVV10": {"on_each_member's_sign": {"agree": 4, "disagree": 0}, "on_each_pair's_order": {"agree": 5, "disagree": 1}, "mean_difference": -0.438, "mean_absolute_difference_as_percent_of_the_mean_size": 14.1, "mean_absolute_difference_in_changes_between_members_as_percent_of_their_mean_size": 24.4}, "HSE06 against r²SCAN+rVV10": {"on_each_member's_sign": {"agree": 4, "disagree": 0}, "on_each_pair's_order": {"agree": 5, "disagree": 1}, "mean_difference": 0.79, "mean_absolute_difference_as_percent_of_the_mean_size": 25.4, "mean_absolute_difference_in_changes_between_members_as_percent_of_their_mean_size": 33.1}}}, {"quantity": "the barrier to uniform reversal by the layered hexagonal structure, in meV per formula unit", "methods_and_checks": ["DFT, from structures that the learned potential PET-MAD proposed. Each semilocal functional has its own relaxations, and any other method is a single point on those of r²SCAN+rVV10. A barrier is its top over the starting state, so it leaves out the larger climb from any lower structure on the way. Barriers have no measured values. The nearest checks against measurements follow, for r²SCAN+rVV10. The steepest slope of a uniform reversal's energy against its polarisation, in stress-free cells, against alloy films' coercive fields: 4.0 times as large on 9 values (mark 50%). This missed our marks. In clamped AlScN it's 6 times. Films switch by nuclei and moving walls. That slope's relative changes, against those of coercive fields: the changes are 39% off; 12 of 14 go the right way. This met our marks."], "members": [{"member": "Hf", "r²SCAN+rVV10": 177.8, "r²SCAN": 187.3, "PBEsol": 145.6, "LDA": 143.5, "HSE06": 175.7}, {"member": "Zr", "r²SCAN+rVV10": 162.3, "r²SCAN": 170.8, "PBEsol": 131.4, "LDA": 129.6, "HSE06": 158.5}, {"member": "Si", "r²SCAN+rVV10": 220.1, "r²SCAN": 229.5, "PBEsol": 186.7, "LDA": 184.9, "HSE06": 217.8}, {"member": "Ge", "r²SCAN+rVV10": 226.3, "r²SCAN": 235.7, "PBEsol": 193.8, "LDA": 193.0, "HSE06": 224.5}], "agreement": {"margin": 2.0, "all methods": {"on_each_member's_sign": {"agree": 4, "disagree": 0}, "on_each_pair's_order": {"agree": 6, "disagree": 0}}, "r²SCAN against r²SCAN+rVV10": {"on_each_member's_sign": {"agree": 4, "disagree": 0}, "on_each_pair's_order": {"agree": 6, "disagree": 0}, "mean_difference": 9.2, "mean_absolute_difference_as_percent_of_the_mean_size": 4.7, "mean_absolute_difference_in_changes_between_members_as_percent_of_their_mean_size": 1.3}, "PBEsol against r²SCAN+rVV10": {"on_each_member's_sign": {"agree": 4, "disagree": 0}, "on_each_pair's_order": {"agree": 6, "disagree": 0}, "mean_difference": -32.3, "mean_absolute_difference_as_percent_of_the_mean_size": 16.4, "mean_absolute_difference_in_changes_between_members_as_percent_of_their_mean_size": 3.3}, "LDA against r²SCAN+rVV10": {"on_each_member's_sign": {"agree": 4, "disagree": 0}, "on_each_pair's_order": {"agree": 6, "disagree": 0}, "mean_difference": -33.9, "mean_absolute_difference_as_percent_of_the_mean_size": 17.2, "mean_absolute_difference_in_changes_between_members_as_percent_of_their_mean_size": 3.6}, "HSE06 against r²SCAN+rVV10": {"on_each_member's_sign": {"agree": 4, "disagree": 0}, "on_each_pair's_order": {"agree": 6, "disagree": 0}, "mean_difference": -2.5, "mean_absolute_difference_as_percent_of_the_mean_size": 1.3, "mean_absolute_difference_in_changes_between_members_as_percent_of_their_mean_size": 2.6}}}, {"quantity": "the barrier on the lowest free path found, in meV per formula unit", "methods_and_checks": ["DFT, from structures that the learned potential PET-MAD proposed. Each semilocal functional has its own relaxations, and any other method is a single point on those of r²SCAN+rVV10. A barrier is its top over the starting state, so it leaves out the larger climb from any lower structure on the way. On a free path the rows of atoms needn't reverse in step, so its barrier depends on the cell's size. The main method is r²SCAN+rVV10. The other methods have only the saddle that is highest in the main one. Barriers have no measured values. The nearest checks against measurements follow, for r²SCAN+rVV10. The steepest slope of a uniform reversal's energy against its polarisation, in stress-free cells, against alloy films' coercive fields: 4.0 times as large on 9 values (mark 50%). This missed our marks. In clamped AlScN it's 6 times. Films switch by nuclei and moving walls. That slope's relative changes, against those of coercive fields: the changes are 39% off; 12 of 14 go the right way. This met our marks."], "members": [{"member": "Hf", "r²SCAN+rVV10": 80.1, "r²SCAN": 76.8, "PBEsol": 77.9, "LDA": 81.0, "HSE06": 77.0}, {"member": "Zr", "r²SCAN+rVV10": 79.6, "r²SCAN": 77.2, "PBEsol": 77.1, "LDA": 79.2, "HSE06": 76.9}, {"member": "Si", "r²SCAN+rVV10": 69.5, "r²SCAN": 66.6, "PBEsol": 67.7, "LDA": 70.2, "HSE06": 67.5}, {"member": "Ge", "r²SCAN+rVV10": 81.1, "r²SCAN": 77.8, "PBEsol": 78.6, "LDA": 81.8, "HSE06": 77.8}], "agreement": {"margin": 2.0, "all methods": {"on_each_member's_sign": {"agree": 4, "disagree": 0}, "on_each_pair's_order": {"agree": 3, "disagree": 0, "too_close_to_tell": 3}}, "r²SCAN against r²SCAN+rVV10": {"on_each_member's_sign": {"agree": 4, "disagree": 0}, "on_each_pair's_order": {"agree": 3, "disagree": 0, "too_close_to_tell": 3}, "mean_difference": -2.97, "mean_absolute_difference_as_percent_of_the_mean_size": 3.8, "mean_absolute_difference_in_changes_between_members_as_percent_of_their_mean_size": 8.8}, "PBEsol against r²SCAN+rVV10": {"on_each_member's_sign": {"agree": 4, "disagree": 0}, "on_each_pair's_order": {"agree": 3, "disagree": 0, "too_close_to_tell": 3}, "mean_difference": -2.25, "mean_absolute_difference_as_percent_of_the_mean_size": 2.9, "mean_absolute_difference_in_changes_between_members_as_percent_of_their_mean_size": 6.8}, "LDA against r²SCAN+rVV10": {"on_each_member's_sign": {"agree": 4, "disagree": 0}, "on_each_pair's_order": {"agree": 3, "disagree": 0, "too_close_to_tell": 3}, "mean_difference": 0.475, "mean_absolute_difference_as_percent_of_the_mean_size": 0.9, "mean_absolute_difference_in_changes_between_members_as_percent_of_their_mean_size": 11.0}, "HSE06 against r²SCAN+rVV10": {"on_each_member's_sign": {"agree": 4, "disagree": 0}, "on_each_pair's_order": {"agree": 3, "disagree": 0, "too_close_to_tell": 3}, "mean_difference": -2.77, "mean_absolute_difference_as_percent_of_the_mean_size": 3.6, "mean_absolute_difference_in_changes_between_members_as_percent_of_their_mean_size": 12.2}}}, {"quantity": "the polarisation that reverses by the layered hexagonal structure, in μC/cm²", "methods_and_checks": ["DFT, from structures that the learned potential PET-MAD proposed. Each semilocal functional has its own relaxations, and any other method is a single point on those of r²SCAN+rVV10. The nearest checks against measurements follow, for r²SCAN+rVV10. The polarisation, against the remanent one of AlScN, AlBN, AlYN, AlGdN, GaScN and ZnMgO films: 7% off on 15 values (mark 10%); the changes are 37% off; 6 of 6 go the right way. This met our marks."], "members": [{"member": "Hf", "r²SCAN+rVV10": 128.2, "r²SCAN": 128.1, "PBEsol": 127.1, "LDA": 129.0}, {"member": "Zr", "r²SCAN+rVV10": 125.7, "r²SCAN": 125.7, "PBEsol": 124.2, "LDA": 125.9}, {"member": "Si", "r²SCAN+rVV10": 136.7, "r²SCAN": 136.4, "PBEsol": 135.5, "LDA": 137.7}, {"member": "Ge", "r²SCAN+rVV10": 134.7, "r²SCAN": 134.5, "PBEsol": 133.5, "LDA": 135.7}], "agreement": {"margin": 0.3, "all methods": {"on_each_member's_sign": {"agree": 4, "disagree": 0}, "on_each_pair's_order": {"agree": 6, "disagree": 0}}, "r²SCAN against r²SCAN+rVV10": {"on_each_member's_sign": {"agree": 4, "disagree": 0}, "on_each_pair's_order": {"agree": 6, "disagree": 0}, "mean_difference": -0.15, "mean_absolute_difference_as_percent_of_the_mean_size": 0.1, "mean_absolute_difference_in_changes_between_members_as_percent_of_their_mean_size": 2.5}, "PBEsol against r²SCAN+rVV10": {"on_each_member's_sign": {"agree": 4, "disagree": 0}, "on_each_pair's_order": {"agree": 6, "disagree": 0}, "mean_difference": -1.25, "mean_absolute_difference_as_percent_of_the_mean_size": 1.0, "mean_absolute_difference_in_changes_between_members_as_percent_of_their_mean_size": 3.0}, "LDA against r²SCAN+rVV10": {"on_each_member's_sign": {"agree": 4, "disagree": 0}, "on_each_pair's_order": {"agree": 6, "disagree": 0}, "mean_difference": 0.75, "mean_absolute_difference_as_percent_of_the_mean_size": 0.6, "mean_absolute_difference_in_changes_between_members_as_percent_of_their_mean_size": 6.6}}}]}